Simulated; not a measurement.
{"formula": "Zr5Al", "space_group": "Cmmm", "property": "orbital make-up of the electronic states", "method": {"name": "r²SCAN, with Löwdin's projections of the states", "program": "our DFT code", "known_error": "In our tests on 61 crystals, our DFT code and VASP agreed within 0.05 eV on a centre and 1 point on a share nine times in ten, but another choice of orbitals often changes a share by 10 to 60% of itself, and typically moves a centre by 0.1 eV, or by 0.3 for an early metal's d and 0.7 for a metal's p."}, "notes": ["Our DFT code projects the states on free atoms' orbitals, made orthogonal by Löwdin's method, and our own script averages over energy, so counts and shares are approximate.", "A shell's centre is the mean energy of the middle 80% of its filled states, over all its element's atoms, and its marks are the means around their 10% and 90% points. Its count includes its share of the bonds, so a formally empty shell has one too.", "Energies are from the Fermi level, and states are counted down to −17 eV. A shell may have gaps between its marks, so its centre is a mean and needn't be a level. Weight in a distant band can pull a mark far out, and the centre too.", "Densities of states are of both spins, and are converged to about 5%, except beside narrow peaks and in dips. Those at the Fermi level are averaged over about 0.1 eV, so beside a steep edge they take in its tail.", "The rest of the states lies in shells that aren't named, such as most elements' outer s, or in no orbital, as between the atoms. Most metals' empty p shells aren't projected on, so their neighbours' counts and shares take in part of that weight."], "structure": {"cell": {"a": 4.429, "b": 13.423, "c": 4.409}, "sites": [["Zr", "2a", 0, 0, 0], ["Zr", "4i", 0, 0.3374, 0], ["Zr", "4j", 0, 0.1615, 0.5], ["Al", "2c", 0.5, 0, 0.5]], "relaxed_in": "r²SCAN", "starting_structure": "a calculated one from the Alexandria database"}, "values": {"filled_shells": {"Zr 4d": {"electrons_per_atom": 3.1, "centre_eV": -1.44, "lower_mark_eV": -3.0, "upper_mark_eV": -0.3}, "Al 3p": {"electrons_per_atom": 2.5, "centre_eV": -2.18, "lower_mark_eV": -3.7, "upper_mark_eV": -0.6}}, "states_at_the_fermi_level_per_eV_per_atom": 1.12, "mean_states_per_eV_per_atom_in_ranges_from_the_fermi_level": {"−1.5 to 0 eV": 1.1, "−0.3 to 0 eV": 0.89, "0 to 0.3 eV": 1.06, "0 to 1.5 eV": 1.03}, "shares_at_the_fermi_level_percent": {"Zr 4d": 88, "Al 3p": 4, "the rest": 9}, "states_at_the_fermi_level_per_eV_per_atom_of_its_element": {"Zr 4d": 1.18, "Al 3p": 0.26}}, "ground_state": {"method": "r²SCAN", "program": "our DFT code", "energy_above_hull_meV_per_atom": 37, "magnetic_order": "none"}, "notes_on_the_results": {"notes": ["Within 1.5 eV of the Fermi level the density of states, per eV and atom and averaged over about 0.1 eV, is highest (1.33) at −1.40 eV. It stays above half of that from −2.63 to +1.28 eV, which reaches beyond those 1.5 eV. Within 1.5 eV of the Fermi level it is lowest (0.62) at +1.35 eV."]}, "run_times": {"this_property": ["Our DFT code, r²SCAN single point with density of states (6 atoms, 648 k-points, 3,840-point k-mesh for the density of states): 23 s on 16 vCPUs (AMD EPYC)."]}}